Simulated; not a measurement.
{"formula": "Cu2CdSnSe4", "space_group": "I-42m", "property": "an insulator's band gap by Slater's half-occupation idea, a semilocal stand-in for GW", "method": {"name": "the DFT-1/2 method, starting from the crystal as relaxed in r²SCAN", "program": "VASP 6.6.1; Quantum ESPRESSO 7.5 for the free atoms' tabulated potentials", "run_in": "PBEsol-1/2", "in_general": "Ferreira, Marques and Teles's method (2008) adds to PBEsol the change in an atom's potential on losing half an electron, cut off to give the widest gap. It is self-consistent, without spin–orbit coupling. Against Tran and Blaha's measured gaps (2017), ours average 0.3 eV too wide for 32 semiconductors (at worst 1.0), and too narrow for five wide-gap oxides (0.5), seven wide-gap halides (1.0), and copper(I) oxide and halides (0.9). Quantum ESPRESSO's atomic code gives that change in the potential, and VASP the levels. Our own scripts trim the change, add it to the PAW data, choose the shells and radii, and find the band edges.", "caveats": ["The compounds of copper(I) that we compared with measurement have much Cu d at the top too. On average the gaps of three halides and an oxide came out 0.9 eV too narrow, and those of six chalcopyrites with S, Se or Te 0.3 eV.", "Its base functional and its rule for d shells were kept here partly because the alternatives overshot measured gaps further, and this crystal may have been among those compared."]}, "notes": ["In plain PBEsol, the valence top's projection on the atoms' orbitals is 53% Cu d and 41% Se p. Half an electron was taken from each of Cu 3d and Se 4p."], "caution": "Some of these results are doubtful; see the notes after them.", "values": {"band_gap_in_PBEsol-1/2_in_eV": 0.53, "excess_of_the_least_direct_gap_over_the_band_gap_in_PBEsol-1/2_in_eV": 0}, "structure": {"cell": {"a": 5.853, "c": 11.467}, "sites": [["Cu", "4d", 0, 0.5, 0.25], ["Cd", "2a", 0, 0, 0], ["Sn", "2b", 0, 0, 0.5], ["Se", "8i", 0.2441, 0.2441, 0.3595]], "relaxed_in": "r²SCAN", "starting_structure": "a measured one from the Crystallography Open Database"}, "notes_on_the_results": {"notes": ["Band gap in PBEsol-1/2, by VASP, on the structure that r²SCAN gave: 0.53 eV, direct, at Γ. The crystal's ground state gave it no gap, and this method can open one in a real semimetal too, since it overshoots most semiconductors' gaps and leaves out spin–orbit coupling. In our tests it gave two of four real semimetals about 0.6 eV.", "The radii were scanned on a coarser k-mesh, where plain PBEsol gives no gap. With Cu 3d's potential cut off at 1.09, 1.28 and 1.49 Å, the gap is 0.50, 0.53 and 0.50 eV, against 0.00 without it, so 1.27 Å was taken, at the peak of a curve through those. With Se 4p's potential cut off at 1.76, 2.06 and 2.40 Å, the gap is 0.45, 0.53 and 0.44 eV, against 0.00 without it, so 2.05 Å was taken, at the peak of a curve through those.", "With the correction, the projection is 53% Cu d and 41% Se p at the valence top, and 29% Sn s, 28% Se p and 21% Se s at the conduction bottom. The compounds of copper(I) that we compared with measurement have much Cu d at the top too. On average the gaps of three halides and an oxide came out 0.9 eV too narrow, and those of six chalcopyrites with S, Se or Te 0.3 eV.", "Band gap in r²SCAN itself, by our DFT code in the ground state: none, or under 0.05 eV, as the valence and conduction bands touch or nearly do. The valence bands' top is at a point near k = (0.02, 0, 0.01), and the conduction bands' bottom at Γ. The bands cross or nearly do, for instance at Γ. Here k is in the reciprocal axes of the conventional cell."], "on_the_method": {"caveats": ["The crystal's ground state gave it no gap, and this method can open one in a real semimetal too, since it overshoots most semiconductors' gaps and leaves out spin–orbit coupling. In our tests it gave two of four real semimetals about 0.6 eV."]}}, "run_times": {"this_calculation": ["VASP, PBEsol-1/2 ground state and band-edge search, with the coarser runs that choose the correction (8 atoms, 147 k-points): 5.0 min on 16 vCPUs (Intel Xeon)."]}}